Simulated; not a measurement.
{"formula": "YNi2Al2", "space_group": "P4/nmm", "property": "Bader charges", "method": {"name": "r²SCAN, with Bader's analysis of the density", "program": "our DFT code", "known_error": "In our tests on over 100 crystals, our DFT code's and VASP's mean charges of an element differed by 0.01 e in the median, and by about 0.3 e at most, in perchlorates, where our DFT code's match a calculation with all the electrons."}, "notes": ["Sites are numbered by element in the order of the structure's list, and are given only where an element's atoms differ by 0.05 e or more.", "A Bader charge is not an oxidation state: in a salt it's usually smaller, and in an alloy it also counts how the atoms share the space.", "Our own script averages the atoms' charges, and gives any maximum of the density on a bond between two like atoms of a non-metal or metalloid to those atoms.", "Electrons between the atoms, as in an electride, count as an atom's unless the density has a maximum there."], "caution": "The crystal's structure or ground state is in some doubt; see the notes after the results.", "structure": {"origin_choice": 2, "cell": {"a": 4.108, "c": 9.622}, "sites": [["Y", "2c", 0.25, 0.25, 0.2434], ["Ni", "2a", 0.75, 0.25, 0], ["Ni", "2c", 0.25, 0.25, 0.6329], ["Al", "2b", 0.75, 0.25, 0.5], ["Al", "2c", 0.25, 0.25, 0.8786]], "relaxed_in": "r²SCAN", "starting_structure": "a calculated one from the Alexandria database"}, "values": {"mean_charges_e": {"Y": 1.72, "Ni": -2.2, "Al": 1.34}, "charges_of_unlike_sites_e": {"Ni1": -1.73, "Ni2": -2.67}, "mean_basin_volumes_Å3": {"Y": 15.3, "Ni": 23.4, "Al": 9.5}}, "ground_state": {"method": "r²SCAN", "program": "our DFT code", "energy_above_hull_meV_per_atom": 56, "magnetic_order": "none"}, "notes_on_the_results": {"notes": ["The remaining notes are on the crystal's structure and ground state.", "Another structure of this formula, one from OQMD in space group I4/mmm, lies 10 meV per atom below the crystal."]}, "run_times": {"this_property": ["Our DFT code, r²SCAN single point with Bader charges (10 atoms, 576 k-points): 40 s on 4 vCPUs (Intel Xeon)."]}}